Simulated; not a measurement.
{"formula": "C14H10CoN8O2", "space_group": "C2/m", "property": "altermagnetism and spin splitting", "method": {"name": "r²SCAN+rVV10", "program": "dft", "known_error": "Its classing of a given order agreed with a second analysis for all 137 antiferromagnets in our tests, so it is as sure as the calculated order and structure."}, "notes": ["The remaining notes are on the crystal's structure and ground state.", "Without a U, the gap in r²SCAN+rVV10 of a compound with moments on an open d shell can be several times too narrow.", "r²SCAN+rVV10 can choose the wrong magnetic order, or give one to a crystal that really has none."], "structure": {"cell": {"a": 17.162, "b": 7.239, "c": 6.576, "beta": 108.84}, "sites": [["Co", "2a", 0, 0, 0], ["C", "4i", 0.1392, 0, 0.5126], ["C", "4i", 0.1899, 0, 0.7241], ["C", "4i", 0.2552, 0, 0.3954], ["C", "4i", 0.2749, 0, 0.7725], ["C", "4i", 0.3073, 0, 0.6041], ["C", "8j", 0.0428, 0.3457, 0.7637], ["O", "4i", 0.1266, 0, 0.1482], ["N", "4i", 0.1722, 0, 0.3513], ["N", "4i", 0.4274, 0, 0.2792], ["N", "8j", 0.0195, 0.2012, 0.7977], ["H", "4i", 0.0729, 0, 0.4629], ["H", "4i", 0.1615, 0, 0.8494], ["H", "4i", 0.2755, 0, 0.2563], ["H", "4i", 0.3152, 0, 0.9375], ["H", "4i", 0.373, 0, 0.631]], "relaxed_in": "r²SCAN+rVV10", "starting_structure": "a measured one from the Crystallography Open Database"}, "values": {"is_altermagnet": false, "largest_spin_moment_within_a_sphere_μB": 2.57}, "ground_state": {"method": "r²SCAN+rVV10", "program": "dft", "energy_above_hull_meV_per_atom": 367, "magnetic_order": "antiferromagnetic"}, "notes_on_the_results": {"notes": ["In the calculated order, spins are opposed in all of the Co–Co pairs at 6.58 Å and in all at 7.24 Å. The real crystal's pattern can be another.", "It isn't an altermagnet, since a translation takes one spin's atoms to the other's, which makes the two spins' bands the same at every k-point. None of the orders that were searched is one."]}}